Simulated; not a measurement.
{"formula": "Zr3Rh2Cu", "space_group": "Cmmm", "property": "optical response and colour of a metal", "method": {"name": "r²SCAN", "program": "dft", "known_error": "In our tests on 21 metals, its reflectance near 633 nm missed the measured one by 4 percentage points in the median, but by 19 to 28 in copper, TiN and AuAl₂, and in an earlier test by 38 in VN."}, "notes": ["The spectrum is that of independent particles, without local fields or spin–orbit coupling. The free electrons' damping isn't calculated, but taken as 0.1 eV. The transitions between bands are smeared by 0.1 eV, and their lifetimes, which would smooth peaks and dips, are left out.", "A reflectance is a flat surface's at normal incidence, and the colour is that of its mirror reflection in daylight. They and ε are means over polarisations. The film is free-standing and has that mean ε, and the sunlight is AM1.5G. The sphere is far smaller than the wavelength, and a value for a range is a mean over photon energy. The dip is the lowest clear local minimum from 390 to 750 nm, and its place is only rough.", "The lowest plasmon is taken as the first energy at which ε₁ rises through zero with an ε₂ under 2, or under 5 if that zero is sharp. The strongest peak of energy loss can lie far higher. Over 8 eV ε₁ often grazes zero, so the plasmon can be many eV wide, and another zero could have counted. Its energy hasn't been tested against measurement."], "structure": {"cell": {"a": 4.575, "b": 13.891, "c": 3.31}, "sites": [["Zr", "2a", 0, 0, 0], ["Zr", "4i", 0, 0.3349, 0], ["Rh", "4j", 0, 0.1675, 0.5], ["Cu", "2c", 0.5, 0, 0.5]], "relaxed_in": "r²SCAN", "starting_structure": "a calculated one from the Alexandria database"}, "values": {"unscreened_plasma_energy_of_free_electrons_eV": 5.06, "least_unscreened_plasma_energy_over_polarisations_eV": 4.14, "polarisation_of_plasmon_and_onset": "along c", "lowest_plasmon_eV": 11.92, "interband_onset_eV": null, "reflectance_percent": {"450 nm": 33, "550 nm": 49, "633 nm": 63, "650 nm": 65}, "permittivity_at_633_nm": {"ε1": -8.6, "ε2": 13}, "dip_in_reflectance": {"wavelength_nm": 440, "reflectance_percent": 33}, "interband_ε2": {"0.5 eV": 54, "0.75 eV": 58, "1 eV": 42, "1.25 eV": 32, "1.5 eV": 24, "2 eV": 11, "3 eV": 9.1, "5 eV": 11}, "plasmonic_quality_−ε1/ε2_at_633_nm": 0.69, "colour_CIELAB": {"L*": 76, "a*": 7, "b*": 19, "C*": 20}, "sunlight_absorbed_by_an_opaque_piece_percent": 38, "daylight_through_a_10_nm_film_percent": 41, "width_of_hyperbolic_range_eV": 0.0, "absorption_of_a_small_sphere_in_water_um2_per_um3": {"400 to 700 nm": 20, "700 to 1350 nm": 4.5}, "mean_interband_ε2_from_800_to_2500_nm": 42}, "ground_state": {"method": "r²SCAN", "program": "dft", "energy_above_hull_meV_per_atom": 57, "magnetic_order": "none"}, "notes_on_the_results": {"notes": ["The free electrons' plasma energy is 5.06 eV (5.0 along a, 4.1 along b and 5.9 along c). The plasmon is given for light polarised along c, where the crystal conducts best. That polarisation's ε₁ first rises through zero at 2.39 eV, but with an ε₂ of 7.4 that is too damped to count as a plasmon. The lowest zero that is sharp, or has little loss, is the plasmon at 11.92 eV.", "Up to 8 eV, the mean ε₂ of the transitions between bands has a local peak of 18 at 4.1 eV. For light polarised along c, the ε₂ of the transitions between bands is already over 1 at 0.3 eV, the lowest energy that is looked at, so no onset is given. A clear window, in which it stays under 1 just above the plasmon, is looked for only where the plasmon lies under 5 eV.", "At 633 nm, depending on the polarisation, it reflects 63% along a, 68% along b and 60% along c, a contrast of 8 points.", "Between 0.5 and 5 eV, a small sphere of it in water absorbs with its most prominent peak at 2.32 eV, where its cross-section for each volume is 28 μm² per μm³ and ε is −1.2 + 7.6i for the polarisation that absorbs most. By 5 eV that cross-section has risen further, to 48. The sphere's plasmon needs ε₁ near −3.5 and a small ε₂.", "From 4.19 eV to 4.30 eV, ε₁ is negative for one polarisation and positive for another, and that is the widest of several such stretches. But to count as hyperbolic it has to be larger in size than ε₂ in both, and no such range is 0.05 eV wide. Within that stretch it comes nearest at 4.22 eV, where ε is −0.83 + 18i along a, 0.84 + 17i along b and 0.92 + 18i along c."]}, "run_times": {"this_property": ["r²SCAN single point with independent-particle optics (6 atoms, 560 k-points, 140-point k-mesh for the optics, 105 bands, k·p interpolation between the k-points): 65 s on 4 vCPUs (AMD EPYC)."]}}